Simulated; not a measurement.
{"formula": "Cs2Tm2USe6", "space_group": "C2/m", "property": "magnetic ground state among collinear orders", "method": {"name": "r²SCAN+rVV10", "program": "our DFT code", "known_error": "On compounds of Ce, Yb and the actinides in our tests, it told rightly whether a magnet has a net moment or is an antiferromagnet in 29 of 41, and gave moments to 30 of 43 that have no magnetic order. Its competing phases and elements may have used any of our builds. Put on one zero, their energies agreed within 0.13 meV per atom in nine of ten, but about one magnetic run in fifty ended in another state."}, "notes": ["The moments are spins alone, and a site's is that within a sphere whose radius is about 0.4 of its atom's shortest bond.", "The values with spin–orbit coupling rest on a further run, with no atom moved and the spins started along c. All the others leave it out. That run, and the one without it on the same k-points, are VASP's in r²SCAN, since our DFT code can't add it with our PAW files that hold 4f electrons in the core. VASP's hold them there too. A small change in an actinide's spin doesn't show that the coupling matters little.", "Tm is calculated as trivalent, with its 4f electrons held in the core, so their moment and levels are left out. Its PAW file is pslibrary's, regenerated with an added f projector that was set by agreement with VASP.", "Tm's empty 4f level may really lie below the conduction band, and narrow the gap.", "A partly filled 5f shell has several states in r²SCAN, and a calculation can end in one that is up to 0.1 eV per atom above the lowest, with another gap and another ranking of the magnetic orders.", "The moments on uranium are the spins alone, without the orbital moment, which opposes the spin and is usually as large or larger. The real moments on uranium, and their order, may be quite different, or they may vanish.", "r²SCAN puts the filled 5f levels of uranium too high and the empty ones too low, so the real gap may be much wider than r²SCAN's.", "The ground state's values with spin–orbit coupling are our DFT code's without it, plus the changes that VASP finds in r²SCAN, since our DFT code can't add it with our PAW files that hold 4f electrons in the core.", "The nearest spins form triangles, whose three spins can't all be opposed. So a non-collinear order, which this search leaves out, may be lower."], "caution": "Some of these results are doubtful; see the notes after them.", "values": {"magnetic_order_without_4f_moments": "antiferromagnetic", "kind_of_order_is_decided_in_this_method": false, "net_moment_without_4f_moments_μB_per_formula_unit": 0.0, "site_moments_without_4f_moments_μB": {"U": [1.98, -1.98]}, "with_spin_orbit": {"sizes_of_spin_moments_without_4f_moments_μB": {"U": 1.89}}, "without_it_on_the_same_k_points": {"sizes_of_spin_moments_without_4f_moments_μB": {"U": 1.98}}, "list_of_orders": [{"order": "the ground state's order (spins opposed in 2/3 of the U–U pairs at 7.11 Å and none at 8.82 Å)", "energy_meV_per_magnetic_atom": -0.5}, {"order": "spins opposed in 2/3 of the U–U pairs at 7.11 Å and all at 8.82 Å", "energy_meV_per_magnetic_atom": -0.5}, {"order": "parallel spins", "energy_meV_per_magnetic_atom": 0}, {"order": "spins opposed in none of the U–U pairs at 7.11 Å and all at 8.82 Å", "energy_meV_per_magnetic_atom": 0.0}]}, "structure": {"cell": {"a": 7.099, "b": 12.328, "c": 8.819, "beta": 105.64}, "sites": [["Cs", "4g", 0, 0.1668, 0], ["Tm", "4h", 0, 0.3333, 0.5], ["U", "2c", 0, 0, 0.5], ["Se", "4i", 0.2747, 0, 0.3166], ["Se", "8j", 0.229, 0.1671, 0.6832]], "relaxed_in": "r²SCAN+rVV10", "starting_structure": "a calculated one from the Alexandria database"}, "ground_state": {"method": "r²SCAN+rVV10", "program": "our DFT code", "energy_above_hull_meV_per_atom": 0}, "notes_on_the_results": {"notes": ["By their coarse meshes of k-points, the list's energies can be several meV off.", "The magnetic order is undecided, since the lowest states are too close to rank with confidence. One of them has a net moment of 2.0 μB per formula unit, and the values are for another. Spins are opposed in 2/3 of the U–U pairs at 7.11 Å and in none at 8.82 Å. The spins form alternating (110) layers, 6.0 Å apart. With its spins parallel, the net moment is 2.00 μB per formula unit, which counts the spin outside the spheres too. The spins lie 7.1 Å or more apart and hardly couple, so they would be paramagnetic at all but the lowest temperatures.", "This is the lowest state found from seven collinear starts. The list's distances and energies, per U, are from rougher runs with fewer k-points, on the structure relaxed from parallel spins. With the full k-points, and relaxed only where that promised a gain, this state lies 0.6 meV per U below parallel spins. Relaxing this order promised next to no gain, so its structure is the one to which the parallel start relaxed. The gap depends on the order: in r²SCAN+rVV10 and on the same k-points, another state, with a net moment of 2.0 μB per formula unit, has a gap that is 0.08 eV narrower. The list leaves out the state without moments, which lies at +1085."]}}